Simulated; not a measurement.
{"material": "amorphous SiO₂/largely crystalline HfO₂ with an oxide layer of 75% Ge and 25% Nb", "family": "dipole layers between amorphous silica and largely crystalline hafnia", "design": {"dopant": "Nb", "codopant": "Ge", "share": 75}, "added_cations_1e14_per_cm2": {"Ge": 5.44, "Nb": 1.81}, "method": "Learned potentials made this structure. NEP89 quenched the two films, and PET-MAD relaxed them, and then, with every mass set to 25 u, melted the middle of the stack at 5000 K, held it at 3200 K for 4.5 ps, cooled it to 1400 K in 9 ps and then to 100 K, and relaxed it. r²SCAN at 500 eV (PAW, Γ point, dipole correction) then relaxed it for up to 12 steps, towards 0.12 eV/Å. Atoms tagged 0 stayed where the potentials put them, and those tagged 2 moved as one body. The undoped stacks' and crystalline oxides' values were calculated beforehand in the DFT code, with the same PAW files. A threshold shift is the vacuum step of a blank, which is the same stack with a layer of HfO₂, less this stack's.", "check_against_measurements": "This method missed its check: for six elements, differences between mean shifts were 0.32 V off, where 0.25 was allowed and predicting no change gives 0.44. That supports a large change's direction, and not its size. The other quantities are unchecked. No measured shift was compared for Ge. No measured shift was compared for Nb.", "limits": "There is no silicon channel, gate metal or fixed charge, and the layer was put at the interface by hand. The potentials have no explicit long-range electrostatics. PET-MAD's energies favour large dipoles more than r²SCAN's do, so it probably exaggerates differences between layers. The slab's free faces can set its gap. The melt's height is fixed by an assumed volume for each oxide, which the added thickness mostly repeats.", "note": "This is one small glass. Its step scatters from glass to glass by 0.6 to 1.2 V, depending on the layer, so only the mean of many is a prediction. A state's shares are as the DFT code divides it among the atoms, and another division would give other shares.", "zero_of_the_shifts": "The blank only adds HfO₂ to HfO₂, which should shift nothing, yet its vacuum step lies 0.26 ± 0.05 V from that of the stack with no layer, for an unknown cause. So the zero of these shifts is unsure by about that much, and those from the blank were mostly more negative than the measured ones. This layer's mean shift is negative from the blank and positive from the stack with no layer, so the calculation doesn't show which way it moves a threshold.", "threshold_shift_of_all_cells_V": {"mean": -0.084, "standard_error": 0.078, "cells": 128, "mean_from_the_stack_with_no_layer": 0.18}, "r2SCAN": {"vacuum_step_hafnia_less_silica_eV": -1.388, "slab_gap_eV": 3.424, "highest_filled_state_shares": {"O": 0.95, "Si": 0.0, "Hf": 0.05, "Ge": 0.0, "Nb": 0.0}, "lowest_empty_state_shares": {"O": 0.33, "Si": 0.02, "Hf": 0.04, "Ge": 0.0, "Nb": 0.61}, "threshold_shift_V": -0.556, "largest_force_left_eV_per_angstrom": 0.107, "dopants": {"Ge": {"effective_coordination_number": 4.13, "oxygen_bond_angstrom": 1.782, "share_of_its_oxygens_on_Si": 0.15, "share_of_its_oxygens_on_Hf": 0.65}, "Nb": {"effective_coordination_number": 4.3, "oxygen_bond_angstrom": 1.89, "share_of_its_oxygens_on_Si": 0.56, "share_of_its_oxygens_on_Hf": 0.56}}, "Si_O_Si_bridges": 43, "oxygens_on_one_Si": 10, "O_O_bonds": 0}, "structure_from_the_learned_potentials": {"cell_angstrom": [10.5, 10.5, 29.0], "elements": "O O O O O Si Si O Si Si Si Si O O O O O O Si O O O Si O Si Si O Si Si O O O O O O Si O O O O Si O O O O Si Si Si O O O Si Si Si O O O O O O O Si O O O Si O O Si Si O O Hf Hf O Hf Hf O Hf O O O O O Hf O O O O Hf O O Hf Hf Hf Hf Hf O Hf O O Hf Hf O O O O O O O O Hf O O Hf O Hf O O O O O Hf O O Hf O O O O O Hf O O O O Hf O Hf O O O Hf O O O Ge O O O O O O O O O O O Ge Ge O O O Ge Nb Ge Ge O Nb", "tags": "1110001010101101001111000100110001011100111010110101001111011100011100002121211222111211111221211111222121112222222222212111111221222111211212221111111111111111111111111", "positions_angstrom": [[10.128, 8.141, 8.622], [1.632, 7.783, 9.963], [7.393, 1.731, 14.269], [3.056, 2.138, 5.164], [9.836, 2.84, 7.457], [6.588, 8.017, 8.413], [9.128, 9.391, 11.935], [6.633, 6.939, 7.209], [2.975, 8.236, 9.241], [5.746, 5.693, 6.721], [6.072, 4.831, 12.377], [9.728, 3.36, 5.902], [8.041, 10.079, 12.922], [3.194, 3.573, 13.253], [7.892, 8.933, 8.259], [2.185, 4.764, 10.946], [4.562, 0.267, 6.331], [6.863, 2.815, 7.397], [6.888, 7.552, 11.542], [10.361, 3.774, 11.464], [7.133, 3.968, 11.541], [6.608, 7.4, 9.93], [1.737, 2.535, 5.997], [1.404, 1.349, 7.074], [3.181, 6.99, 6.577], [0.38, 6.928, 9.385], [0.522, 5.616, 8.406], [4.098, 9.515, 7.198], [7.835, 1.164, 12.842], [3.917, 10.27, 12.106], [2.936, 9.624, 8.349], [5.341, 8.984, 8.087], [10.031, 4.957, 6.027], [8.418, 2.516, 9.94], [1.696, 6.51, 6.176], [9.812, 2.411, 10.797], [4.048, 8.322, 10.407], [3.09, 7.787, 12.81], [3.284, 7.019, 8.211], [5.412, 4.876, 8.083], [3.406, 4.02, 11.684], [0.343, 1.805, 9.653], [6.773, 6.248, 12.457], [1.871, 3.975, 6.766], [4.696, 4.962, 11.502], [6.883, 3.196, 5.802], [0.794, 0.314, 13.479], [0.724, 5.127, 11.584], [3.531, 8.483, 6.075], [1.076, 5.691, 13.072], [0.426, 2.668, 5.042], [4.171, 8.66, 11.963], [5.512, 3.273, 8.197], [0.095, 1.511, 8.029], [9.295, 9.943, 10.4], [8.45, 7.949, 11.744], [10.37, 6.233, 10.753], [0.043, 9.585, 12.738], [6.562, 4.777, 5.672], [3.625, 2.476, 11.144], [6.69, 1.441, 11.713], [9.248, 9.504, 8.823], [9.449, 0.382, 7.931], [4.343, 6.039, 5.997], [8.344, 2.953, 5.194], [6.98, 2.643, 10.658], [5.722, 2.715, 9.67], [5.757, 8.503, 12.237], [0.892, 5.282, 6.867], [4.426, 1.811, 5.955], [4.299, 2.592, 7.378], [5.72, 2.302, 5.107], [7.331, 1.811, 23.528], [0.317, 3.347, 19.746], [2.078, 0.667, 23.948], [0.464, 8.119, 19.631], [3.83, 1.818, 23.528], [7.298, 9.325, 18.097], [8.917, 0.386, 18.585], [2.075, 5.921, 23.956], [0.327, 3.071, 21.949], [9.078, 8.361, 23.897], [5.598, 6.784, 19.963], [2.169, 9.499, 20.29], [3.616, 3.192, 19.821], [5.582, 0.667, 23.951], [3.945, 4.254, 18.23], [0.902, 7.64, 14.872], [4.23, 1.5, 14.383], [7.52, 3.088, 19.9], [9.242, 6.056, 16.455], [0.325, 5.596, 22.141], [3.825, 7.071, 23.525], [2.18, 0.316, 18.804], [9.078, 9.729, 22.419], [4.363, 3.888, 15.146], [7.33, 8.012, 19.836], [4.34, 7.037, 17.827], [5.559, 5.376, 18.364], [9.162, 6.931, 19.469], [9.075, 5.919, 23.958], [0.327, 1.814, 23.529], [5.579, 9.732, 22.423], [5.621, 9.388, 20.184], [5.577, 5.923, 23.955], [2.034, 4.337, 20.361], [2.286, 3.276, 15.748], [9.273, 1.885, 19.804], [7.33, 0.346, 22.13], [5.577, 3.109, 23.903], [9.078, 3.106, 23.911], [2.077, 9.735, 22.419], [2.074, 8.362, 23.891], [0.327, 8.322, 21.938], [7.328, 7.068, 23.528], [0.327, 0.349, 22.133], [9.077, 4.478, 22.436], [7.337, 3.069, 21.949], [5.574, 8.363, 23.897], [0.715, 7.629, 17.7], [3.828, 8.323, 21.939], [9.066, 4.301, 20.424], [3.811, 7.949, 19.695], [10.469, 4.696, 18.341], [7.549, 4.458, 18.34], [5.506, 0.082, 18.523], [6.123, 7.954, 15.622], [7.332, 8.318, 21.941], [3.827, 5.595, 22.142], [6.929, 1.298, 19.189], [3.831, 0.349, 22.135], [5.578, 4.483, 22.433], [2.079, 3.108, 23.903], [1.868, 1.936, 19.837], [5.622, 3.991, 20.194], [8.863, 9.454, 20.207], [0.326, 7.07, 23.525], [5.339, 5.414, 16.239], [3.726, 10.335, 15.578], [9.076, 0.662, 23.949], [8.23, 1.204, 16.847], [7.33, 5.595, 22.142], [2.075, 4.482, 22.432], [3.829, 3.071, 21.946], [4.12, 1.419, 18.954], [7.234, 6.854, 17.94], [8.991, 5.589, 18.186], [1.407, 1.388, 12.394], [2.273, 0.659, 16.71], [9.275, 1.651, 12.186], [3.62, 8.424, 15.456], [5.616, 0.239, 16.395], [2.106, 7.049, 19.87], [9.005, 8.648, 16.084], [3.738, 9.501, 18.197], [2.238, 10.407, 14.136], [0.059, 1.141, 14.696], [3.365, 5.947, 14.925], [10.34, 7.434, 16.239], [4.555, 7.031, 16.031], [0.282, 2.187, 17.716], [5.736, 4.204, 13.794], [0.285, 10.044, 18.57], [6.816, 1.585, 15.914], [1.056, 2.021, 16.104], [2.142, 6.807, 13.939], [7.453, 8.102, 16.692], [5.725, 2.871, 16.28], [3.293, 1.428, 12.693]]}, "structure_after_r2SCAN": {"cell_angstrom": [10.5, 10.5, 29.0], "elements": "O O O O O Si Si O Si Si Si Si O O O O O O Si O O O Si O Si Si O Si Si O O O O O O Si O O O O Si O O O O Si Si Si O O O Si Si Si O O O O O O O Si O O O Si O O Si Si O O Hf Hf O Hf Hf O Hf O O O O O Hf O O O O Hf O O Hf Hf Hf Hf Hf O Hf O O Hf Hf O O O O O O O O Hf O O Hf O Hf O O O O O Hf O O Hf O O O O O Hf O O O O Hf O Hf O O O Hf O O O Ge O O O O O O O O O O O Ge Ge O O O Ge Nb Ge Ge O Nb", "tags": "1110001010101101001111000100110001011100111010110101001111011100011100002121211222111211111221211111222121112222222222212111111221222111211212221111111111111111111111111", "positions_angstrom": [[10.145, 8.153, 8.59], [1.624, 7.785, 9.959], [7.338, 1.729, 14.211], [3.056, 2.138, 5.164], [9.836, 2.84, 7.457], [6.588, 8.017, 8.413], [9.097, 9.351, 11.915], [6.633, 6.939, 7.209], [2.967, 8.234, 9.235], [5.746, 5.693, 6.721], [6.025, 4.793, 12.328], [9.728, 3.36, 5.902], [8.019, 10.067, 12.89], [3.135, 3.549, 13.167], [7.892, 8.933, 8.259], [2.143, 4.783, 10.89], [4.562, 0.267, 6.331], [6.863, 2.815, 7.397], [6.85, 7.53, 11.536], [10.336, 3.772, 11.438], [7.125, 3.958, 11.512], [6.595, 7.388, 9.921], [1.737, 2.535, 5.997], [1.404, 1.349, 7.074], [3.181, 6.99, 6.577], [0.374, 6.936, 9.37], [0.522, 5.616, 8.406], [4.098, 9.515, 7.198], [7.812, 1.149, 12.801], [3.892, 10.26, 12.067], [2.936, 9.624, 8.349], [5.341, 8.984, 8.087], [10.031, 4.957, 6.027], [8.412, 2.503, 9.913], [1.696, 6.51, 6.176], [9.799, 2.403, 10.778], [4.053, 8.305, 10.381], [3.045, 7.774, 12.735], [3.284, 7.019, 8.211], [5.412, 4.876, 8.083], [3.355, 3.994, 11.602], [0.341, 1.797, 9.648], [6.693, 6.226, 12.44], [1.871, 3.975, 6.766], [4.667, 4.907, 11.425], [6.883, 3.196, 5.802], [0.749, 0.284, 13.418], [0.688, 5.131, 11.548], [3.531, 8.483, 6.075], [1.034, 5.68, 13.036], [0.426, 2.668, 5.042], [4.15, 8.656, 11.932], [5.512, 3.273, 8.197], [0.095, 1.511, 8.029], [9.269, 9.914, 10.389], [8.413, 7.911, 11.752], [10.336, 6.246, 10.726], [0.018, 9.536, 12.693], [6.562, 4.777, 5.672], [3.534, 2.451, 11.057], [6.675, 1.423, 11.669], [9.249, 9.502, 8.809], [9.449, 0.382, 7.931], [4.343, 6.039, 5.997], [8.344, 2.953, 5.194], [6.976, 2.632, 10.632], [5.709, 2.708, 9.662], [5.732, 8.498, 12.226], [0.892, 5.282, 6.867], [4.426, 1.811, 5.955], [4.299, 2.592, 7.378], [5.72, 2.302, 5.107], [7.23, 1.769, 23.414], [0.225, 3.343, 19.618], [1.977, 0.626, 23.834], [0.367, 8.105, 19.52], [3.73, 1.776, 23.414], [7.194, 9.301, 17.99], [8.822, 0.359, 18.499], [1.974, 5.879, 23.842], [0.227, 3.029, 21.835], [8.977, 8.319, 23.783], [5.496, 6.754, 19.855], [2.089, 9.482, 20.169], [3.522, 3.176, 19.706], [5.482, 0.625, 23.837], [3.855, 4.224, 18.104], [0.828, 7.649, 14.783], [4.146, 1.493, 14.333], [7.426, 3.068, 19.791], [9.129, 6.077, 16.34], [0.225, 5.554, 22.027], [3.725, 7.029, 23.412], [2.082, 0.314, 18.695], [8.978, 9.687, 22.305], [4.294, 3.865, 15.082], [7.222, 7.981, 19.728], [4.25, 7.021, 17.718], [5.471, 5.344, 18.253], [9.064, 6.914, 19.361], [8.975, 5.877, 23.844], [0.227, 1.772, 23.415], [5.479, 9.69, 22.309], [5.513, 9.361, 20.076], [5.477, 5.881, 23.841], [1.938, 4.32, 20.239], [2.235, 3.275, 15.668], [9.18, 1.883, 19.673], [7.23, 0.304, 22.016], [5.477, 3.067, 23.789], [8.978, 3.064, 23.797], [1.976, 9.693, 22.305], [1.974, 8.32, 23.777], [0.226, 8.28, 21.824], [7.228, 7.026, 23.414], [0.226, 0.307, 22.019], [8.977, 4.436, 22.322], [7.237, 3.027, 21.836], [5.474, 8.322, 23.783], [0.613, 7.628, 17.593], [3.728, 8.281, 21.825], [8.97, 4.281, 20.307], [3.711, 7.933, 19.569], [10.359, 4.683, 18.205], [7.459, 4.434, 18.222], [5.415, 0.071, 18.434], [6.043, 7.936, 15.511], [7.232, 8.276, 21.827], [3.726, 5.553, 22.028], [6.834, 1.266, 19.118], [3.731, 0.307, 22.021], [5.477, 4.441, 22.319], [1.979, 3.067, 23.789], [1.772, 1.926, 19.73], [5.527, 3.971, 20.078], [8.758, 9.425, 20.104], [0.226, 7.028, 23.411], [5.281, 5.399, 16.142], [3.65, 10.318, 15.531], [8.976, 0.62, 23.835], [8.157, 1.205, 16.776], [7.229, 5.553, 22.028], [1.974, 4.44, 22.318], [3.729, 3.029, 21.832], [4.021, 1.397, 18.86], [7.137, 6.84, 17.836], [8.885, 5.583, 18.068], [1.348, 1.352, 12.32], [2.179, 0.668, 16.614], [9.248, 1.648, 12.16], [3.545, 8.409, 15.346], [5.549, 0.234, 16.308], [2.009, 7.039, 19.753], [8.915, 8.654, 15.987], [3.65, 9.5, 18.055], [2.192, 10.395, 14.069], [-0.005, 1.096, 14.627], [3.303, 5.933, 14.838], [10.245, 7.439, 16.132], [4.482, 7.017, 15.929], [0.221, 2.197, 17.622], [5.673, 4.145, 13.729], [0.19, 10.034, 18.476], [6.742, 1.576, 15.844], [0.978, 2.042, 16.004], [2.09, 6.821, 13.877], [7.366, 8.089, 16.586], [5.657, 2.86, 16.229], [3.234, 1.418, 12.631]]}, "run_times": ["melt and quench of 2 cells with the learned potential PET-MAD, 64 runs (169 atoms): 3,325 to 6,371 s each on 4 vCPUs (AMD EPYC, Intel Xeon).", "r²SCAN relaxation, 128 runs (169 atoms): 109 to 1,990 s each on 16 vCPUs (AMD EPYC, Intel Xeon).", "HSE06 single point, 4 runs (169 atoms): 419 to 728 s each on 16 vCPUs (AMD EPYC, Intel Xeon)."]}